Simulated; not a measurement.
{"series": "Exchange of hydroxide, oxide or water for H₂O₂, to give M(IV) with 1 × peroxide, at a net charge of 0", "what_changes": "the element M", "about": "These values are gathered from the members' own records, and the series may have further members that aren't given here. A pair of members is compared in the methods that have both. The methods disagree on it if two put it in opposite orders, each by more than any stated margin, and it's otherwise too close to tell if one is within that margin. Signs are counted likewise. A percentage is null where the mean size is within the margin. Agreement between methods doesn't show that they're right.", "quantities": [{"quantity": "log₁₀ K of exchange, with 12 outer waters", "methods_and_checks": ["Single points in def2-TZVPD and SMD water, with any CCSD(T) in a local approximation (DLPNO) and near its basis limit, on B3LYP-D4's structures and vibrations of the lowest forms that a learned potential proposed, at 25 °C. Any CCSD(T) has ωB97M-V's outer waters. All methods share their arrangements, which scatter by about 6 kJ/mol a solute, so small differences between members may be chance. We found too few measured constants of this sort to check it. As a rough guide, this is the check of our binding constants. Against 553 binding constants that were measured, or follow from measured constants, ωB97M-V's values with 12 outer waters were 2.5 powers of ten off on average (50% of their mean size), with a mean error of +1.8."], "agreement": {"margin": 0.5, "all methods": {"on_each_pair's_order": {"agree": 12, "disagree": 2, "too_close_to_tell": 1}}, "PBE0-D3(BJ) against ωB97M-V": {"on_each_pair's_order": {"agree": 12, "disagree": 1, "too_close_to_tell": 2}, "mean_difference": 0.3, "mean_absolute_difference_as_percent_of_the_mean_size": 90.2}, "r²SCAN-D4 against ωB97M-V": {"on_each_pair's_order": {"agree": 13, "disagree": 0, "too_close_to_tell": 2}, "mean_difference": 0.817, "mean_absolute_difference_as_percent_of_the_mean_size": 62.2}, "CCSD(T) against ωB97M-V": {"on_each_pair's_order": {"agree": 6, "disagree": 0}, "mean_difference": 0.8, "mean_absolute_difference_as_percent_of_the_mean_size": 80.6}}}, {"quantity": "log₁₀ K of exchange, with no outer waters", "methods_and_checks": ["Single points in def2-TZVPD and SMD water, with any CCSD(T) in a local approximation (DLPNO) and near its basis limit, on B3LYP-D4's structures and vibrations of the lowest forms that a learned potential proposed, at 25 °C. Each species' form was chosen by ωB97M-V, allowing for outer waters, and so needn't be its lowest without them, or in another method. We found too few measured constants of this sort to check it. As a rough guide, this is the check of our binding constants. Against 553 binding constants that were measured, or follow from measured constants, ωB97M-V's values with no outer waters were 9.3 powers of ten off on average (185% of their mean size), with a mean error of +9.3."], "agreement": {"margin": 0.5, "all methods": {"on_each_pair's_order": {"agree": 13, "disagree": 0, "too_close_to_tell": 2}}, "PBE0-D3(BJ) against ωB97M-V": {"on_each_pair's_order": {"agree": 14, "disagree": 0, "too_close_to_tell": 1}, "mean_difference": 0.183, "mean_absolute_difference_as_percent_of_the_mean_size": 30.9}, "r²SCAN-D4 against ωB97M-V": {"on_each_pair's_order": {"agree": 14, "disagree": 0, "too_close_to_tell": 1}, "mean_difference": 1.43, "mean_absolute_difference_as_percent_of_the_mean_size": 61.9}, "LC-ωPBE-D3(BJ) against ωB97M-V": {"on_each_pair's_order": {"agree": 14, "disagree": 0, "too_close_to_tell": 1}, "mean_difference": -0.433, "mean_absolute_difference_as_percent_of_the_mean_size": 21.6}, "CCSD(T) against ωB97M-V": {"on_each_pair's_order": {"agree": 8, "disagree": 0, "too_close_to_tell": 2}, "mean_difference": 0.44, "mean_absolute_difference_as_percent_of_the_mean_size": 66.7}}}, {"quantity": "the product's shortest bond from the centre to that ligand, in Å", "methods_and_checks": ["B3LYP-D4 in C-PCM water, with no outer waters. Each species' form was chosen by ωB97M-V, allowing for outer waters, and so needn't be its lowest without them, or in another method."]}]}